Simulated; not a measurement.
{"formula": "La4Co3In16", "space_group": "P4/mmm", "property": "Bader charges", "method": {"name": "r²SCAN, with Bader's analysis of the density", "program": "our DFT code", "known_error": "In our tests on over 100 crystals, our DFT code's and VASP's mean charges of an element differed by 0.01 e in the median, and by about 0.3 e at most, in perchlorates, where our DFT code's match a calculation with all the electrons."}, "notes": ["Sites are numbered by element in the order of the structure's list, and are given only where an element's atoms differ by 0.05 e or more.", "A Bader charge is not an oxidation state: in a salt it's usually smaller, and in an alloy it also counts how the atoms share the space.", "Our own script averages the atoms' charges, and gives any maximum of the density on a bond between two like atoms of a non-metal or metalloid to those atoms.", "Electrons between the atoms, as in an electride, count as an atom's unless the density has a maximum there.", "The remaining notes are on the crystal's structure and ground state.", "r²SCAN puts the magnetic metals Cr, Fe and Co too low in energy beside many of their compounds, so one that has been made can seem unstable, most of all where that element is among its competing phases."], "caution": "The crystal's structure or ground state is in some doubt; see the notes after the results.", "structure": {"cell": {"a": 6.663, "c": 12.37}, "sites": [["La", "4i", 0, 0.5, 0.1968], ["Co", "1a", 0, 0, 0], ["Co", "2e", 0, 0.5, 0.5], ["In", "2g", 0, 0, 0.2113], ["In", "2h", 0.5, 0.5, 0.1939], ["In", "4j", 0.2724, 0.2724, 0], ["In", "8r", 0.25, 0.25, 0.3851]], "relaxed_in": "r²SCAN", "starting_structure": "a calculated one from the Alexandria database"}, "values": {"mean_charges_e": {"La": 1.26, "Co": -0.44, "In": -0.23}, "charges_of_unlike_sites_e": {"In1": -0.36, "In2": -0.47, "In3": -0.31, "In4": -0.1}, "mean_basin_volumes_Å3": {"La": 23.4, "Co": 16.5, "In": 25.4}}, "ground_state": {"method": "r²SCAN", "program": "our DFT code", "energy_above_hull_meV_per_atom": 29, "magnetic_order": "antiferromagnetic"}, "notes_on_the_results": {"notes": ["The remaining notes are on the crystal's structure and ground state.", "Only some starts reach its moments, and DFT often gives such a metal moments that the real one lacks, so this one's may not be real."]}, "run_times": {"this_property": ["Our DFT code, r²SCAN single point with Bader charges (46 atoms, 98 k-points, spin-polarised): 2.4 min on 16 vCPUs (AMD EPYC)."]}}